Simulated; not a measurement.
{"formula": "CsCu3O2", "space_group": "P-3m1", "property": "relaxed structure and formation energy", "method": {"name": "r²SCAN", "program": "dft", "known_error": "On oxides and halides in our tests, it missed measured formation enthalpies by 0.07 eV per atom and volumes by 1% on average. Its competing phases and elements may have used one too. Put on one zero, their energies agreed within 0.13 meV per atom in nine of ten, but about one magnetic run in fifty ended in another state."}, "notes": ["A learned potential took the relaxation's first steps, and DFT finished it. No distortion of lower symmetry was looked for, except any that an order of spins or orbitals brings, so the crystal may be unstable against one.", "The hull is built from a list of measured and predicted phases of these elements, in the same method. Most of those were relaxed by a learned potential and then loosely by DFT, which in a few left the potential's cell as it was.", "In our tests the cohesive energies of 22 transition metals missed by 0.4 eV per atom on average, and a compound carries its elements' errors in proportion.", "The formation energy is relative to bcc Cs, fcc Cu and O₂ molecules.", "Our list of phases has no other structure of this formula, so none was compared.", "r²SCAN binds monovalent Cu in oxides too weakly against divalent Cu and the metal, by about 0.1 eV for each Cu atom in our test against measurement. So it makes Cu₂O unstable against CuO and Cu, though the real one is stable.", "r²SCAN puts Cu's and Ag's filled d levels too high, so such a compound's gap is typically 0.8 to 1.5 eV too narrow, and can close."], "values": {"formation_energy_eV_per_atom": -0.818, "energy_above_hull_meV_per_atom": 0, "cohesive_energy_eV_per_atom": 3.83, "band_gap_eV": 1.74, "gap_is_direct": false, "least_direct_gap_eV": 1.8, "density_g_per_cm3": 4.68, "volume_Å3_per_atom": 21.04, "magnetic_order": "none", "dimensions_of_bonding": 3, "is_polar": false, "nearest_neighbours_Å": {"Cu–O": 1.83, "Cs–O": 3.4}, "neighbours": {"Cs": "6 O at 3.40 Å [CsO₆ octahedron, angles 83 to 97°]", "Cu": "2 O at 1.83 Å (180° apart) and 4 Cu at 2.55 Å", "O": "3 Cu at 1.83 Å and 3 Cs at 3.40 Å [OCu₃Cs₃ octahedron, uneven bonds, angles 87 to 97°]"}, "shortest_distances_of_other_pairs_Å": {"Cs–Cu": 3.79}, "lowest_mixture_of_other_formulas": [{"formula": "Cs3Cu5O4", "space_group": "P2_1/c", "share_of_atoms": 0.667, "formation_energy_eV_per_atom": -0.951, "structure_is_from": "the Materials Project"}, {"formula": "CuO", "space_group": "C2/c", "share_of_atoms": 0.222, "formation_energy_eV_per_atom": -0.771, "structure_is_from": "the Materials Project"}, {"formula": "Cu", "share_of_atoms": 0.111}], "energy_above_that_mixture_meV_per_atom": -13}, "measured": ["Measured at an unlisted temperature: a = 5.250 Å and c = 5.442 Å (Sofin et al., Zeitschrift für anorganische und allgemeine Chemie 629, 2435, 2003; COD 1534985). The relaxed volume is 2.8% smaller. In the measured cell, the relaxed fractional coordinates put every atom within 0.03 Å of its measured place.", "Measured: volume 21.65 Å³/atom (diffraction)."], "structure": {"cell": {"a": 5.106, "c": 5.59}, "sites": [["Cs", "1a", 0, 0, 0], ["Cu", "3f", 0.5, 0, 0.5], ["O", "2d", "1/3", "2/3", 0.3047]], "relaxed_in": "r²SCAN", "before_relaxation": {"source": "a measured one from the Crystallography Open Database", "space_group": "P-3m1", "cell": {"a": 5.25, "c": 5.442}, "sites": [["Cs", "1a", 0, 0, 0], ["Cu", "3f", 0.5, 0, 0.5], ["O", "2d", "1/3", "2/3", 0.31]]}}, "notes_on_the_results": {"notes": ["The relaxed crystal is itself among the listed phases, one from the Materials Project, and the Materials Project or the COD lists a sample in its space group.", "No moments survive from a start with parallel spins.", "The band gap is indirect, from A to Γ. The least direct gap lies at a point near k = (0, 0, 0.17). Here k is in the reciprocal axes of the conventional cell."]}, "run_times": {"relaxation_and_ground_state": ["r²SCAN single point, 2 runs (6 atoms): 9 s (5×5×5 k-mesh, spin-polarised) and 10 s (448 k-points) on 4 vCPUs (AMD EPYC).", "r²SCAN relaxation (6 atoms, 5×5×5 k-mesh, 5 steps): 5 s on 4 vCPUs (AMD EPYC).", "r²SCAN single point with band energies, 2 runs (6 atoms, 100 k-points): 4 s (bands at 13 k-points) and 10 s (bands at 75 k-points) on 4 vCPUs (AMD EPYC).", "Together these used 2.5 vCPU-minutes."]}}